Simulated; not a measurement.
{"formula": "C10H12CoN2O8P2", "space_group": "P-1", "property": "relaxed structure and formation energy", "method": {"name": "r²SCAN+rVV10", "program": "dft", "known_error": "On molecular and organic crystals with hydrogen in our tests, none with a Hubbard U, it put 14 formation energies 0.1 eV per atom below their measured enthalpies, and made volumes 5% too small, on average. Its competing phases and elements may have used any of our builds. Put on one zero, their energies agreed within 0.13 meV per atom in nine of ten, but about one magnetic run in fifty ended in another state."}, "notes": ["The hull is built from a list of measured and predicted phases of these elements, in the same method. Most of those were relaxed by a learned potential and then loosely by DFT, which in a few left the potential's cell as it was.", "In our tests the cohesive energies of 22 transition metals missed by 0.4 eV per atom on average, and a compound carries its elements' errors in proportion.", "The formation energy leaves out zero-point energy, which matters with so much hydrogen.", "The cohesive energy is relative to free atoms, and not to free molecules.", "An organic compound can lie far above the hull and still keep, since its bonds change only over high barriers.", "The groups are judged by their atoms' distances, and leave out bonds to metals.", "A label such as N1 counts that element's sites, in the structure's order.", "Our list of phases has no other structure of this formula, so none was compared.", "Without a U, the gap in r²SCAN+rVV10 of a compound with moments on an open d shell can be several times too narrow.", "r²SCAN+rVV10 can choose the wrong magnetic order, or give one to a crystal that really has none."], "caution": "Some of these results are doubtful; see the notes after them.", "values": {"formation_energy_eV_per_atom": -0.744, "energy_above_hull_meV_per_atom": 145, "cohesive_energy_eV_per_atom": 5.02, "band_gap_eV": 1.97, "gap_is_direct": true, "least_direct_gap_eV": 1.97, "density_g_per_cm3": 1.95, "volume_Å3_per_atom": 9.96, "magnetic_order": "antiferromagnetic", "kind_of_order_is_decided_in_this_method": true, "net_moment_μB_per_formula_unit": 0.0, "covalent_groups_of_non_metals_per_formula_unit": {"C10H8N2": 1, "H2PO4": 2}, "dimensions_of_bonding": 0, "is_polar": false, "nearest_neighbours_Å": {"H–O": 0.99, "H–C": 1.08, "N–C": 1.33, "P–O": 1.5, "Co–O": 1.99}, "neighbours": {"N1 and N2": "2 C at 1.33 to 1.35 Å (119 to 120° apart) and 1 Co at 2.04 to 2.08 Å", "H1, H3, H4, H5, H8, H9, H10 and H11": "1 C at 1.08 Å", "H2, H6 and H7": "1 O at 0.99 to 1.01 Å, facing 1 O at 1.56 to 1.65 Å (O–H···O 168 to 176°)", "H12": "1 O at 1.03 Å, facing 1 O at 1.49 Å (O–H···O 179°)", "Co": "3 O (1 at 1.99, 1 at 2.01 and 1 at 2.05 Å) and 2 N at 2.04 and 2.08 Å [CoO₃N₂ trigonal bipyramid]", "C1 and C2": "1 N at 1.34 to 1.35 Å and 2 C at 1.39 to 1.47 Å", "C3, C4, C6, C7, C9 and C10": "1 H at 1.08 Å and 2 C at 1.39 Å (C–C–C 118 to 120°)", "C5 and C8": "1 H at 1.08 Å, 1 N at 1.33 to 1.34 Å and 1 C at 1.39 Å (N–C–C 122°)", "P1 and P2": "4 O at 1.50 to 1.59 Å", "O1, O2 and O4": "1 P at 1.50 to 1.53 Å and 1 Co at 1.99 to 2.05 Å (P–O–Co 121 to 150°)", "O3, O5, O6 and O8": "1 H at 0.99 to 1.03 Å and 1 P at 1.57 to 1.59 Å", "O7": "1 H at 1.49 Å (bonded to another atom) and 1 P at 1.51 Å"}, "lowest_mixture_of_other_formulas": [{"formula": "NH4H2PO4", "space_group": "Fdd2", "share_of_atoms": 0.686, "formation_energy_eV_per_atom": -1.296, "structure_is_from": "the Materials Project"}, {"formula": "C", "share_of_atoms": 0.286}, {"formula": "Co", "share_of_atoms": 0.029}], "energy_above_that_mixture_meV_per_atom": 145}, "structure": {"cell": {"a": 9.187, "b": 8.162, "c": 9.818, "alpha": 93.05, "beta": 103.96, "gamma": 100.98}, "sites": [["N", "2i", 0.0815, 0.2255, 0.1661], ["N", "2i", 0.1862, 0.7033, 0.9152], ["H", "2i", 0.1088, 0.6582, 0.2313], ["H", "2i", 0.0714, 0.8439, 0.454], ["H", "2i", 0.0779, 0.2097, 0.8217], ["H", "2i", 0.244, 0.1657, 0.3288], ["H", "2i", 0.3652, 0.5861, 0.283], ["H", "2i", 0.3158, 0.6109, 0.5133], ["H", "2i", 0.3416, 0.2509, 0.6492], ["H", "2i", 0.3146, 0.106, 0.9124], ["H", "2i", 0.3778, 0.6647, 0.8563], ["H", "2i", 0.4039, 0.0867, 0.1742], ["H", "2i", 0.5079, 0.5984, 0.0968], ["H", "2i", 0.489, 0.8407, 0.5084], ["Co", "2i", 0.0612, 0.7292, 0.7132], ["C", "2i", 0.0345, 0.2398, 0.0264], ["C", "2i", 0.1119, 0.7062, 0.0174], ["C", "2i", 0.1721, 0.6621, 0.1514], ["C", "2i", 0.1179, 0.1995, 0.9333], ["C", "2i", 0.2122, 0.174, 0.2161], ["C", "2i", 0.3157, 0.6217, 0.1802], ["C", "2i", 0.2518, 0.1427, -0.0149], ["C", "2i", 0.3241, 0.6646, 0.9434], ["C", "2i", 0.3002, 0.1304, 0.1289], ["C", "2i", 0.3944, 0.6255, 0.0756], ["P", "2i", 0.1717, 0.3994, 0.5778], ["P", "2i", 0.3037, 0.9358, 0.5738], ["O", "2i", 0.0641, 0.2473, 0.4848], ["O", "2i", 0.0966, 0.5054, 0.6569], ["O", "2i", 0.1714, 0.8952, 0.4337], ["O", "2i", 0.2401, 0.907, 0.7001], ["O", "2i", 0.2973, 0.3392, 0.6912], ["O", "2i", 0.254, 0.4976, 0.4738], ["O", "2i", 0.3994, 0.1096, 0.5769], ["O", "2i", 0.4106, 0.8052, 0.5659]], "relaxed_in": "r²SCAN+rVV10", "before_relaxation": {"source": "a measured one from the Crystallography Open Database", "space_group": "P-1", "cell": {"a": 8.68, "b": 8.775, "c": 10.057, "alpha": 96.09, "beta": 100.55, "gamma": 100.89}, "sites": [["N", "2i", 0.1037, 0.2205, 0.1719], ["N", "2i", 0.1626, 0.6908, 0.9162], ["H", "2i", 0.0676, 0.7053, 0.2104], ["H", "2i", 0.0741, 0.8576, 0.4702], ["H", "2i", 0.1308, 0.1692, 0.857], ["H", "2i", 0.258, 0.1654, 0.3165], ["H", "2i", 0.3053, 0.6203, 0.2666], ["H", "2i", 0.3151, 0.5926, 0.5206], ["H", "2i", 0.3205, 0.2624, 0.647], ["H", "2i", 0.3501, 0.0732, 0.9473], ["H", "2i", 0.3561, 0.6234, 0.8838], ["H", "2i", 0.4192, 0.0769, 0.1809], ["H", "2i", 0.4525, 0.5845, 0.1031], ["H", "2i", 0.4615, 0.8525, 0.4956], ["Co", "2i", 0.0546, 0.7127, 0.7146], ["C", "2i", 0.0668, 0.2228, 0.0357], ["C", "2i", 0.0784, 0.7174, 0.0119], ["C", "2i", 0.1283, 0.6898, 0.145], ["C", "2i", 0.158, 0.168, 0.9507], ["C", "2i", 0.2323, 0.1665, 0.2227], ["C", "2i", 0.2696, 0.639, 0.1781], ["C", "2i", 0.2888, 0.1117, 0.0044], ["C", "2i", 0.298, 0.6416, 0.9507], ["C", "2i", 0.329, 0.1122, 0.1423], ["C", "2i", 0.3558, 0.6165, 0.0816], ["P", "2i", 0.1864, 0.4076, 0.5762], ["P", "2i", 0.2954, 0.9325, 0.5803], ["O", "2i", 0.0776, 0.2748, 0.4752], ["O", "2i", 0.1073, 0.5116, 0.6538], ["O", "2i", 0.1532, 0.917, 0.4572], ["O", "2i", 0.2346, 0.8861, 0.7034], ["O", "2i", 0.2948, 0.3386, 0.6843], ["O", "2i", 0.2958, 0.4985, 0.4919], ["O", "2i", 0.3964, 0.0947, 0.5984], ["O", "2i", 0.3985, 0.8126, 0.5402]]}}, "measured": ["The calculation began from the structure of COD 2014202 (Jian et al., Acta Crystallographica C, 2004, doi:10.1107/S0108270104013022)."], "notes_on_the_results": {"notes": ["DFT reaches this structure both by itself and after a learned potential has taken the relaxation's first steps. No distortion of lower symmetry was looked for, except any that an order of spins or orbitals brings, so the crystal may be unstable against one.", "The lowest orders that were compared lie within 1 meV per magnetic atom of each other, so in this method the crystal would order only below about 10 K, if at all, unless other pairs of spins couple more strongly.", "The crystal's relaxation moved far from the starting structure.", "Its cell's b ends 7% shorter than in the measured structure from which it began. The calculation leaves out thermal and zero-point expansion.", "Through its 2 N and 3 O, Co shares corners with 3 P. Through its 4 O, P1 shares corners with 2 Co. Through its 4 O, P2 shares a corner with 1 Co. That count leaves out C.", "The strongest bonds, judged by their lengths, form separate Co₂C₂₀P₄O₁₆N₄H₂₄ groups, and the shortest contact between those is H–O at 1.49 Å. Between atoms other than H it is O–O at 2.51 Å.", "The formation energy is relative to N₂ molecules, H₂ molecules, ferromagnetic fcc Co (lower in r²SCAN+rVV10 than its usual form), graphite, black P (measured enthalpies usually start from red P or else from white P, which lies higher) and O₂ molecules.", "The band gap is direct, at the zone-boundary point k = (0, 0.5, 0). Here k is in the reciprocal axes of the conventional cell."]}, "run_times": {"relaxation_and_ground_state": ["The learned potential PET-OMat, first guess at the structure, which DFT may not use (70 atoms): 32 s on 4 vCPUs (AMD EPYC).", "r²SCAN+rVV10 single point, 32 runs: from 5 s (70 atoms, 12 k-points, light settings) to 86 s (140 atoms, 16 k-points, spin-polarised, light settings) on 16 vCPUs, summing to 14 min.", "r²SCAN+rVV10 relaxation, 8 runs (spin-polarised): from 10 s (70 atoms, 12 k-points, 2 steps) to 3.9 min (140 atoms, 8 k-points, 16 steps) on 16 vCPUs, summing to 13 min.", "r²SCAN+rVV10 single point with band energies, 2 runs (70 atoms, 60 k-points, spin-polarised): 4.1 min (bands at 77 k-points) and 6.0 min (bands at 48 k-points) on 16 vCPUs (Intel Xeon).", "Together these used 9.8 vCPU-hours."]}}